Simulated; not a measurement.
{"formula": "Li4SrBi2", "space_group": "R-3m", "property": "relaxed structure and formation energy", "method": {"name": "r²SCAN", "program": "dft", "known_error": "On compounds other than oxides and halides in our tests, it missed measured formation enthalpies by 0.06 eV per atom and volumes by 1.6% on average. Its competing phases and elements may have used any of our builds. Put on one zero, their energies agreed within 0.13 meV per atom in nine of ten, but about one magnetic run in fifty ended in another state."}, "notes": ["A learned potential took the relaxation's first steps, and DFT finished it. No distortion of lower symmetry was looked for, except any that an order of spins or orbitals brings, so the crystal may be unstable against one.", "The values with spin–orbit coupling rest on a further run, with no atom moved. All the others leave it out. In our tests on four compounds of Pb, formation energies lay 0.12 eV per atom below measured enthalpies on average without the coupling, and 0.03 below with it.", "The hull is built from a list of measured and predicted phases of these elements, in the same method. Most of those were relaxed by a learned potential and then loosely by DFT, which in a few left the potential's cell as it was.", "Without spin–orbit coupling, which lowers free atoms of Tl, Pb, Bi and Po, the cohesive energy is too high.", "A label such as Li1 counts that element's sites, in the structure's order.", "The formation energy is relative to bcc Li, fcc Sr (ferromagnetic in r²SCAN, unlike the real metal; the moments lower that metal by about 8 meV per Sr atom) and rhombohedral Bi.", "Our list of phases has no other structure of this formula, so none was compared.", "Without spin–orbit coupling, the gap in r²SCAN of a compound of Pb, Bi or Po can be far wider than the real one, as it is in PbTe and Bi₂Te₃.", "With spin–orbit coupling a gap in r²SCAN is usually too narrow, so it needn't be nearer the real one than the gap without."], "values": {"formation_energy_eV_per_atom": -0.797, "energy_above_hull_meV_per_atom": 0, "cohesive_energy_eV_per_atom": 2.61, "band_gap_eV": 0.91, "gap_is_direct": false, "least_direct_gap_eV": 1.28, "density_g_per_cm3": 5.14, "volume_Å3_per_atom": 24.61, "magnetic_order": "none", "formation_energy_with_spin_orbit_eV_per_atom": -0.774, "band_gap_with_spin_orbit_eV": 0.33, "least_direct_gap_with_spin_orbit_eV": 0.73, "dimensions_of_bonding": 3, "is_polar": false, "nearest_neighbours_Å": {"Li–Bi": 2.79, "Li–Sr": 3.52}, "neighbours": {"Li1": "4 Bi (1 at 2.89 and 3 at 3.09 Å), 6 Li (3 at 2.98 and 3 at 3.18 Å) and 1 Sr at 3.52 Å", "Li2": "3 Bi at 2.79 Å, 3 Li at 2.98 Å and 3 Sr at 3.71 Å [1 more Li at 3.68 Å]", "Sr": "8 Li (2 at 3.52 and 6 at 3.71 Å) and 6 Bi at 3.53 Å", "Bi": "7 Li (3 at 2.79, 1 at 2.89 and 3 at 3.09 Å) and 3 Sr at 3.53 Å"}, "lowest_mixture_of_other_formulas": [{"formula": "Li3Bi", "space_group": "P6_3/mmc", "share_of_atoms": 0.571, "formation_energy_eV_per_atom": -0.631, "structure_is_from": "the Materials Project"}, {"formula": "LiSrBi", "space_group": "Pnma", "share_of_atoms": 0.429, "formation_energy_eV_per_atom": -1.007, "structure_is_from": "the Materials Project"}], "energy_above_that_mixture_meV_per_atom": -5}, "structure": {"cell": {"a": 4.812, "c": 25.77}, "sites": [["Li", "6c", 0, 0, 0.1366], ["Li", "6c", 0, 0, 0.4286], ["Sr", "3a", 0, 0, 0], ["Bi", "6c", 0, 0, 0.2488]], "relaxed_in": "r²SCAN", "before_relaxation": {"source": "a calculated one, made by putting other elements into a structure from the Materials Project or the Crystallography Open Database and relaxing it with the learned potential PET-OMat", "space_group": "R-3m", "cell": {"a": 4.816, "c": 25.941}, "sites": [["Li", "6c", 0, 0, 0.1369], ["Li", "6c", 0, 0, 0.4307], ["Sr", "3a", 0, 0, 0], ["Bi", "6c", 0, 0, 0.2489]]}}, "notes_on_the_results": {"notes": ["The relaxed crystal is itself among the listed phases, one built by analogy with a form of Li₄SrP₂.", "No moments survive from a start with parallel spins.", "The band gap is indirect, from Γ to the zone-boundary point k = (0, 0.5, 1). The least direct gap lies at Γ. Here k is in the reciprocal axes of the conventional cell."]}, "run_times": {"relaxation_and_ground_state": ["The learned potential PET-MAD, first guess at the structure, which DFT may not use (7 atoms): 9 s on 4 vCPUs (Intel Xeon).", "r²SCAN single point, 3 runs (7 atoms): from 5 s (256 k-points) to 12 s (50 k-points, spin-polarised) on 4 vCPUs (Intel Xeon), summing to 22 s.", "r²SCAN relaxation (7 atoms, 50 k-points, 4 steps): 12 s on 4 vCPUs (Intel Xeon).", "r²SCAN single point with band energies, 2 runs (7 atoms, 196 k-points): 11 s (bands at 8 k-points) and 13 s (bands at 98 k-points) on 4 vCPUs (Intel Xeon).", "r²SCAN+SOC single point with band energies (7 atoms, 75 k-points, bands at 9 k-points): 10 s on 4 vCPUs (Intel Xeon).", "r²SCAN+SOC single point with band energies (7 atoms, 75 k-points, with a search for the band edges over many further k-points): 8 s on 16 vCPUs (Intel Xeon).", "Together these used 7.3 vCPU-minutes."]}}